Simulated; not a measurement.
{"formula": "W2Co3Rh3", "space_group": "Pm", "property": "relaxed structure and formation energy", "method": {"name": "r²SCAN", "program": "dft", "known_error": "On magnetic metals in our tests, it missed measured formation enthalpies by 0.08 eV per atom and volumes by 2% on average. Its competing phases and elements may have used any of our builds. Put on one zero, their energies agreed within 0.13 meV per atom in nine of ten, but about one magnetic run in fifty ended in another state."}, "notes": ["A learned potential took the relaxation's first steps, and DFT finished it. No distortion of lower symmetry was looked for, except any that an order of spins or orbitals brings, so the crystal may be unstable against one.", "The values with spin–orbit coupling rest on a further run, with no atom moved and the spins started along c. All the others leave it out.", "The hull is built from a list of measured and predicted phases of these elements, in the same method. Most of those were relaxed by a learned potential and then loosely by DFT, which in a few left the potential's cell as it was.", "In our tests the cohesive energies of 22 transition metals missed by 0.4 eV per atom on average, and a compound carries its elements' errors in proportion.", "The states at the Fermi level are averaged over about 0.1 eV.", "A label such as W1 counts that element's sites, in the structure's order.", "The formation energy is relative to bcc W, ferromagnetic fcc Co (lower in r²SCAN than its usual form) and fcc Rh.", "Our list of phases has no other structure of this formula, so none was compared.", "r²SCAN puts the magnetic metals Cr, Fe and Co too low in energy beside many of their compounds, so one that has been made can seem unstable, most of all where that element is among its competing phases. In our tests, the formation energies of CoSb, Co₂P, Zr₂Co, HfCo₂, FeGe, FeSi and Cr₃Si lay about 0.1 to 0.2 eV per atom above measured ones, but those of Pt's alloys with Cr or Fe (CrPt₃, FePt, FePt₃ and Fe₃Pt) lay about as far below.", "r²SCAN can give a metal moments that are too large, or that the real one lacks, and can choose the wrong order."], "values": {"formation_energy_eV_per_atom": -0.086, "energy_above_hull_meV_per_atom": 63, "cohesive_energy_eV_per_atom": 5.89, "band_gap_eV": 0.0, "states_at_fermi_level_per_eV_per_atom": 0.56, "unenhanced_sommerfeld_coefficient_mJ_per_K2_per_mol_of_atoms": 1.31, "density_g_per_cm3": 13.64, "volume_Å3_per_atom": 12.98, "magnetic_order": "antiferromagnetic", "kind_of_order_is_decided_in_this_method": true, "net_moment_μB_per_formula_unit": 0.0, "formation_energy_with_spin_orbit_eV_per_atom": -0.078, "band_gap_with_spin_orbit_eV": 0.0, "states_at_fermi_level_with_spin_orbit_per_eV_per_atom": 0.56, "dimensions_of_bonding": 3, "is_polar": true, "nearest_neighbours_Å": {"W–Co": 2.55, "Co–Co": 2.57, "W–Rh": 2.57, "Co–Rh": 2.58}, "neighbours": {"W1 and W2": "6 Co at 2.55 to 2.74 Å and 6 Rh at 2.57 to 2.75 Å [anticuboctahedron]", "Co1": "4 W (1 at 2.55, 2 at 2.60 and 1 at 2.74 Å), 4 Co (2 at 2.57, 1 at 2.61 and 1 at 2.72 Å) and 4 Rh (1 at 2.61, 2 at 2.66 and 1 at 2.68 Å) [anticuboctahedron]", "Co2": "6 Rh at 2.58 to 2.65 Å, 2 Co at 2.61 and 2.72 Å and 4 W (2 at 2.62, 1 at 2.64 and 1 at 2.66 Å) [anticuboctahedron]", "Co3": "2 Co at 2.57 Å, 4 W (1 at 2.57, 2 at 2.61 and 1 at 2.72 Å) and 6 Rh at 2.59 to 2.71 Å [anticuboctahedron]", "Rh1 and Rh3": "4 W at 2.59 to 2.75 Å, 6 Co at 2.59 to 2.70 Å and 2 Rh at 2.61 to 2.69 Å [anticuboctahedron]", "Rh2": "4 W (1 at 2.57, 2 at 2.64 and 1 at 2.72 Å), 4 Co (2 at 2.58, 1 at 2.63 and 1 at 2.71 Å) and 4 Rh (1 at 2.61, 2 at 2.67 and 1 at 2.69 Å) [anticuboctahedron]"}, "shortest_distances_of_other_pairs_Å": {"W–W": 3.69}, "lowest_mixture_of_other_formulas": [{"formula": "WRh2", "space_group": "Pnma", "share_of_atoms": 0.562, "formation_energy_eV_per_atom": -0.264, "structure_is_from": "Alexandria"}, {"formula": "Co", "share_of_atoms": 0.375}, {"formula": "W", "share_of_atoms": 0.062}], "energy_above_that_mixture_meV_per_atom": 63}, "structure": {"cell": {"a": 5.295, "b": 4.259, "c": 5.289, "beta": 119.48}, "sites": [["W", "1a", 0, 0, 0], ["W", "1b", 0.3368, 0.5, 0.6785], ["Co", "1a", 0.0114, 0, 0.5229], ["Co", "1a", 0.5028, 0, 0.0097], ["Co", "1b", 0.8477, 0.5, 0.6723], ["Rh", "1a", 0.5146, 0, 0.5151], ["Rh", "1b", 0.3395, 0.5, 0.1656], ["Rh", "1b", 0.8374, 0.5, 0.1779]], "relaxed_in": "r²SCAN", "before_relaxation": {"source": "a calculated one from the Open Quantum Materials Database", "space_group": "Pm", "cell": {"a": 5.335, "b": 4.24, "c": 5.339, "beta": 119.47}, "sites": [["W", "1a", 0, 0, 0], ["W", "1b", 0.3301, 0.5, 0.6816], ["Co", "1a", 0.0052, 0, 0.5184], ["Co", "1a", 0.5033, 0, 0.0104], ["Co", "1b", 0.8435, 0.5, 0.6762], ["Rh", "1a", 0.5155, 0, 0.517], ["Rh", "1b", 0.3414, 0.5, 0.1732], ["Rh", "1b", 0.8361, 0.5, 0.1839]]}}, "run_times": {"relaxation_and_ground_state": ["The learned potential PET-OMat, first guess at the structure, which DFT may not use (8 atoms): 10 s on 4 vCPUs (AMD EPYC).", "r²SCAN single point, 2 runs (8 atoms): 18 s (90 k-points, spin-polarised) and 23 s (420 k-points, light settings) on 4 vCPUs (AMD EPYC).", "r²SCAN single point, 28 runs (spin-polarised): from 13 s (8 atoms, 420 k-points, light settings) to 1.8 min (16 atoms, 240 k-points, light settings) on 16 vCPUs (AMD EPYC), summing to 19 min.", "r²SCAN relaxation, 3 runs (spin-polarised): from 19 s (8 atoms, 392 k-points, 5 steps) to 99 s (16 atoms, 180 k-points, 6 steps) on 16 vCPUs (AMD EPYC), summing to 2.5 min.", "r²SCAN single point with band energies (16 atoms, 420 k-points, bands at 276 k-points, spin-polarised): 94 s on 16 vCPUs (AMD EPYC).", "r²SCAN single point with density of states (16 atoms, 96 k-points, 768-point k-mesh for the density of states, spin-polarised): 58 s on 16 vCPUs (AMD EPYC).", "r²SCAN+SOC single point with density of states (16 atoms, 96 k-points, 768-point k-mesh for the density of states): 2.2 min on 16 vCPUs (AMD EPYC).", "Together these used 7.0 vCPU-hours."]}}